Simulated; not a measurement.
{"formula": "La5AuSe4", "space_group": "Immm", "property": "surface energy and work function", "of": {"face": "(0 0 1)", "termination": "half a plane of LaAu, with LaSe at 2.18 Å beneath it as cut"}, "method": {"name": "r²SCAN+rVV10 on a slab", "program": "dft", "known_error": "In our r²SCAN tests, work functions were 0.2 eV too low on average and up to 0.7 (37 faces of 16 crystals), and five elements' mean surface energies within 21% of measurement; compounds' are untested."}, "notes": ["The surface stress is rough: in our test on one face of a metal, it went from 0.8 to 1.9 N/m with the mesh and the thickness.", "The cut leaves half of one plane on each side, and a face that ends in a whole plane can have very different values.", "The cut breaks 7.6 La–Au (3.05 Å) and 7.6 La–Se (3.07 Å) bonds per nm², for the two new faces together.", "The slab is bare and stoichiometric. A learned potential (PET-OMat) chose its cut and starting positions, from which r²SCAN+rVV10 relaxed it. A reconstruction may have been missed, and no other thickness was tried.", "The values leave out spin–orbit coupling."], "structure": {"cell": {"a": 4.279, "b": 6.144, "c": 21.75}, "sites": [["La", "2a", 0, 0, 0], ["La", "4i", 0, 0, 0.199], ["La", "4i", 0, 0, 0.4002], ["Au", "2d", 0.5, 0, 0.5], ["Se", "4j", 0.5, 0, 0.1011], ["Se", "4j", 0.5, 0, 0.299]], "relaxed_in": "r²SCAN+rVV10", "starting_structure": "a calculated one from the Alexandria database", "slab": {"atoms": 20, "thickness_A": 10.9, "surface_cell": {"a": 6.14, "b": 8.56, "gamma": 90.0}}}, "values": {"surface_energy_J_per_m2": 1.2, "work_function_eV": 2.61, "tensile_surface_stress_averaged_over_directions_N_per_m": 0.7, "outer_atoms_move_out_from_slab_middle_A": {"La": -0.23, "Au": -0.2}}, "ground_state": {"method": "r²SCAN+rVV10", "program": "dft", "energy_above_hull_meV_per_atom": 24, "magnetic_order": "none"}, "notes_on_the_results": {"notes": ["Another cut of this face gives 1.08 J/m², as the mean of its two sides.", "Another cut of this face gives 1.03 J/m², as the mean of its two sides.", "Another cut of this face gives 1.12 J/m², as the mean of its two sides."]}, "run_times": {"this_property": ["The learned potential PET-OMat, first guess at the structure, which DFT may not use (10 atoms): 8 s on 4 vCPUs (AMD EPYC).", "The learned potential PET-OMat, screening and relaxations of candidate slabs, 3 runs (at most 112 atoms): from 25 s (1 face) to 3.8 min (14 faces) on 16 vCPUs, summing to 5.2 min.", "r²SCAN+rVV10 relaxation in a fixed cell, 7 runs (cell with vacuum): from 19 s (10 atoms, 54 k-points, 5 steps) to 2.1 min (60 atoms, 18 k-points, 5 steps) on 16 vCPUs, summing to 9.2 min.", "r²SCAN+rVV10 single point, 12 runs: from 28 s (10 atoms, 702 k-points) to 2.5 min (20 atoms, 378 k-points) on 16 vCPUs, summing to 12 min.", "Together these used 7.2 vCPU-hours.", "These runs were for 7 cuts of its faces together."]}}